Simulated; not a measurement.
{"property": "hyperfine couplings of a paramagnetic defect, as ESR and ENDOR would see them", "host": "bixbyite In₂O₃", "formula": "In2O3", "defect": "Mo on a site of In next to N on a site of O", "symbol": "Mo_In–N_O", "charge": 1, "spin_S": "1/2", "lies_on": "site 2 of In's 2 kinds (6 O at a mean 2.19 Å in the crystal)", "method": "Every coupling is calculated by DFT, and not measured, in the plane-wave PAW program VASP 6.6.1 (a patched build), with the tensors as in Szász, Hornos, Marsman and Gali (Phys. Rev. B 88, 075202). Each is under its method's name: the screened hybrid HSE06; DD-PBE0, an unscreened hybrid with a share of 1/ε∞ = 0.232 of exact exchange (with ε∞ from r²SCAN in our DFT code); the meta-GGA r²SCAN; or the GGA PBEsol. With less exact exchange a trapped carrier tends to spread further. The cell has 160 sites, on r²SCAN's lattice from our DFT code, with one mean-value k-point, a cutoff of 400 eV and the PAW files In_d, Mo_sv_GW, N and O. The starting structure and the spin came from an earlier search over sites, shapes and spins, in r²SCAN and HSE06 in our DFT code. HSE06 relaxed it at that spin, aiming at forces under 0.05 eV/Å. Each method was then made self-consistent at that one structure and spin, from HSE06's orbitals. To show the one k-point's error, which is probably smaller in the hybrids, PBEsol was also run on a 2×2×2 Monkhorst–Pack mesh. The contact term includes VASP's perturbative term for the core's polarisation at Mo, N and O, which VASP finds with a GGA's potential in every method. It leaves out the frozen core's polarisation at In. The calculation is scalar-relativistic, with no spin–orbit coupling, and so has no g shift and no orbital term. It has no vibrations either. Nuclear spins, moments and abundances are from EasySpin's table, after Stone (IAEA INDC(NDS)-0658 and 0650).", "lab_check": "For transition-metal guests' own nuclei, the method missed its check against 28 measured couplings: HSE06's median error in a coupling's size was 39%, with 8 within 30%. DD-PBE0's was 39%, r²SCAN's 51% and PBEsol's 48%. Even the 16 d³ and d⁵ ions of V to Fe, which have little orbital moment, were all too small in size in HSE06, by 30 to 57%. The 5 d⁷ and d⁸ ions of Co, Ni and Cu, whose orbital term is left out, were all too large, by 15 to 216%. For nuclei other than transition-metal guests' own, the method passed its check against 73 measured couplings of 45 centres: HSE06's median error in a coupling's size was 7%, with 65 within 30%. DD-PBE0's was 7%, r²SCAN's 10% and PBEsol's 19%. HSE06's median error in 16 measured quadrupole couplings' sizes was 8%, and 58 of 71 centres had the point group of their source's model. Signs weren't checked, and many of the measured values were read from abstracts or from others' tables. Another 8 measured centres have no finished calculation.", "known_error": "In tests in HSE06 on a few centres, the largest coupling of the atom with the most spin changed by up to 7% in a cell twice as large (5 centres, in SiC, AlN, Si₃N₄ and HfO₂), by up to 3% with a higher cutoff and finer grids (9 centres), and by under 1% when relaxed further (10). In the first two of those tests, weaker couplings changed by up to 11% and 6%. All of those were at the Γ point. For five more centres in smaller cells of InGaZnO₄, In₂O₃ and ZnO, three of them at a mean-value point, the higher cutoff and finer grids changed none by over 4%. In narrower gaps the spin reaches further, and the errors are larger: for Se⁺ in Si, in PBEsol, 512 sites on a mesh changed the nearest Si's coupling by about 20%, and a weaker one by over a factor of two. Each PAW file was tested on a few small radicals or free ions, against all-electron X2C in PySCF in the same functional, with the coupling's operator by our own code. Each isotope below has VASP's error in a for the worst test with s-like spin, and for the worst with pure p or d spin, whose a comes from polarisation alone, where there was such a test. Those errors are percentages of the all-electron HSE06 value, and a positive one lies on the side away from zero. With p or d spin, much of r²SCAN's and PBEsol's difference from HSE06 in a is this error in the core's treatment, so b and the atoms' spins compare the functionals more fairly. The field gradients weren't tested in that way. Quadrupole couplings of B, Zn, Ga, Ge and In may be somewhat off. Searching 61 defects again, with three times the random moves, found a lower state at 7 of their 183 stable charges (4%).", "definitions": "Couplings are for H = S·A·I, with the state's whole spin S, and include the sign of the isotope's magnetic moment. The isotropic part a is the contact term. The axial part b is half of the dipolar principal value of largest size, so an axial tensor has a + 2b along its axis and a − b across it. At g = 2, 28.0 MHz splits a line by 1 mT. Vzz is the electric field gradient's principal value of largest size, and η is |Vxx − Vyy|/|Vzz|. In the methods other than HSE06, b and Vzz are from the principal values whose axes lie nearest to HSE06's. An atom's spin is the net spin, in electrons, of all the space that is nearer to it than to any other atom, so a vacancy's is shared among its neighbours. The parts by angular momentum are those within its PAW sphere, which misses much of a diffuse orbital and can take in some of a neighbour's. Places are in Å from the defect's middle. They and the axes are in the Cartesian frame of the primitive cell below. A small v is a vacancy.", "notes": ["In PBEsol and PBEsol on the mesh a level is partly filled, or a filled one lies above an empty one, so there the state isn't a gapped ground state at this spin.", "Spin lies in the d shell of Mo. Except in high-spin d⁵ and octahedral d³, the missing orbital term can change its couplings by up to a factor of three, or even their sign."], "structure_in_HSE06": {"in_words": "One N lies 0.38 Å from a 4-fold site of O, with 1 Mo at 1.76 Å, 3 In at 2.25 to 2.46 Å and 5 O at 2.67 to 2.90 Å. One Mo lies on a 6-fold site of In, with 1 N at 1.76 Å and 5 O at 1.99 to 2.21 Å. Those two atoms are 1.76 Å apart.", "atoms_as_element_x_y_z_spin": ["N -0.26 -0.55 -0.64 -0.06", "Mo 0.26 0.55 0.64 0.88", "O 1.66 -0.28 1.78 0.04", "O 1.69 1.57 -0.30 0.05", "O -0.43 1.87 2.17 0.01", "O -0.96 2.02 -0.42 0.02", "O -0.99 -0.76 1.92 0.02", "In 0.62 -2.27 -1.80 0.00", "In -1.98 0.66 -1.80 0.00", "In -1.99 -1.92 0.45 0.00", "O -0.62 -3.41 -0.37 0.00", "O 1.69 -0.72 -2.78 0.00", "O -3.25 -0.35 -0.37 0.00"]}, "spin_on_all_atoms_by_element": {"HSE06": {"In": 0.03, "Mo": 0.88, "N": -0.07, "O": 0.16}, "DD-PBE0": {"In": 0.03, "Mo": 0.88, "N": -0.06, "O": 0.16}, "r²SCAN": {"In": 0.03, "Mo": 0.86, "N": -0.06, "O": 0.17}, "PBEsol": {"In": 0.13, "Mo": 0.61, "N": -0.03, "O": 0.29}, "PBEsol on the mesh": {"In": 0.15, "Mo": 0.57, "N": -0.03, "O": 0.3}}, "isotopes": {"⁹⁵Mo": {"I": "5/2", "γ/2π_MHz/T": -2.788, "Q_barn": -0.022, "natural_abundance_percent": 15.92, "tests_on_radicals": {"with pure d spin": {"all_electron_a_in_HSE06_MHz": 182, "VASP's_error_percent": {"HSE06": -7, "r²SCAN": -14, "PBEsol": -7}}}}, "¹⁴N": {"I": "1", "γ/2π_MHz/T": 3.078, "Q_barn": 0.02044, "natural_abundance_percent": 99.632, "tests_on_radicals": {"with s-like spin": {"all_electron_a_in_HSE06_MHz": 127, "VASP's_error_percent": {"HSE06": 2, "r²SCAN": 13, "PBEsol": 5}}, "with pure p spin": {"all_electron_a_in_HSE06_MHz": 26.2, "VASP's_error_percent": {"HSE06": 6, "r²SCAN": 67, "PBEsol": 22}}, "VASP's_error_in_b_in_HSE06_percent": 3}}, "¹¹⁵In": {"I": "9/2", "γ/2π_MHz/T": 9.386, "Q_barn": 0.77, "natural_abundance_percent": 95.71, "tests_on_radicals": {"with s-like spin": {"all_electron_a_in_HSE06_MHz": 3007, "VASP's_error_percent": {"HSE06": -3, "r²SCAN": 0, "PBEsol": 1}}, "with pure p spin": {"all_electron_a_in_HSE06_MHz": -489, "VASP's_error_percent": {"HSE06": -3, "r²SCAN": 2, "PBEsol": -2}}, "VASP's_error_in_b_in_HSE06_percent": 0}}, "¹⁷O": {"I": "5/2", "γ/2π_MHz/T": -5.774, "Q_barn": -0.0256, "natural_abundance_percent": 0.038, "tests_on_radicals": {"with s-like spin": {"all_electron_a_in_HSE06_MHz": -275, "VASP's_error_percent": {"HSE06": 3, "r²SCAN": 15, "PBEsol": 6}}, "with pure p spin": {"all_electron_a_in_HSE06_MHz": -58.8, "VASP's_error_percent": {"HSE06": 5, "r²SCAN": 69, "PBEsol": 19}}, "VASP's_error_in_b_in_HSE06_percent": 2}}}, "about_the_shells": "No symmetry was imposed on the runs. The approximate point group has those of the crystal's operations that keep the nearby atoms within 0.07 Å (0.2 Å in a flexible network, if its bonds match), and the main spins and their couplings within 15%, in HSE06 or on a mesh if one was run. Spins and tensors are averaged over it, since the supercell and its k-point often have less symmetry than the defect. Where they split like nuclei by more than that, the group found is too low. A shell is the nuclei of one element that lie about as far from the defect's middle and whose principal values match within about 5% of the largest, by symmetry or by chance. Its values are their mean, and its place, neighbours and axis are those of one of them. Only the defect's own atoms, those with the most spin and the most strongly coupled are given, and none that lies nearly as close to the defect's image in the next cell. The values are for one frozen structure, whose spin can be gathered on fewer atoms than ESR finds. A real centre that hops or tunnels between like distortions shows their average, and one on another of the host's sites may differ.", "approximate_point_group": "C1", "shells": [{"nucleus": "⁹⁵Mo", "count": 1, "role": "the defect's own and the one with the most spin in HSE06", "place_Å": "0.26 0.55 0.64", "neighbours": "1 N at 1.76 Å and 5 O at 1.99 to 2.21 Å", "spin_on_each_atom": {"HSE06": 0.881, "DD-PBE0": 0.875, "r²SCAN": 0.858, "PBEsol": 0.606, "PBEsol on the mesh": 0.571}, "spin_in_its_sphere_in_HSE06": {"s": 0.004, "d": 0.798, "f": 0.001}, "isotropic_a_MHz": {"HSE06": 103, "DD-PBE0": 104, "r²SCAN": 94.1, "PBEsol": 42.3, "PBEsol on the mesh": 37.6}, "core's_part_of_a_in_HSE06_MHz": 19.5, "axial_b_MHz": {"HSE06": 32.4, "DD-PBE0": 32.3, "r²SCAN": 29.6, "PBEsol": 23.0, "PBEsol on the mesh": 21.6}, "principal_values_in_HSE06_MHz": [167, 79.6, 61.0], "axis_of_b_in_HSE06": "0.19 0.61 0.77", "quadrupole_coupling_eQVzz/h_MHz": {"HSE06": -2.67, "DD-PBE0": -2.65, "r²SCAN": -2.38, "PBEsol": -2.09, "PBEsol on the mesh": -2.11}, "η_in_HSE06": 0.56}, {"nucleus": "¹⁴N", "count": 1, "role": "the defect's own", "place_Å": "-0.26 -0.55 -0.64", "from_the_nearest_atom_with_the_most_spin_Å": 1.76, "neighbours": "1 Mo at 1.76 Å and 3 In at 2.25 to 2.46 Å", "spin_on_each_atom": {"HSE06": -0.065, "DD-PBE0": -0.062, "r²SCAN": -0.063, "PBEsol": -0.027, "PBEsol on the mesh": -0.026}, "spin_in_its_sphere_in_HSE06": {"s": -0.003, "p": -0.06}, "isotropic_a_MHz": {"HSE06": -5.35, "DD-PBE0": -5.12, "r²SCAN": -6.51, "PBEsol": -1.21, "PBEsol on the mesh": -0.55}, "core's_part_of_a_in_HSE06_MHz": 4.57, "axial_b_MHz": {"HSE06": 2.02, "DD-PBE0": 1.97, "r²SCAN": 1.85, "PBEsol": 1.2, "PBEsol on the mesh": 1.14}, "principal_values_in_HSE06_MHz": [-9.24, -5.52, -1.31], "quadrupole_coupling_eQVzz/h_MHz": {"HSE06": -1.56, "DD-PBE0": -1.55, "r²SCAN": -1.48, "PBEsol": -1.66, "PBEsol on the mesh": -1.66}, "η_in_HSE06": 0.26}, {"nucleus": "¹¹⁵In", "count": 1, "place_Å": "0.56 -1.56 3.29", "from_the_nearest_atom_with_the_most_spin_Å": 3.4, "neighbours": "6 O at 2.12 to 2.27 Å", "spin_on_each_atom": {"HSE06": 0.009, "DD-PBE0": 0.009, "r²SCAN": 0.011, "PBEsol": 0.012, "PBEsol on the mesh": 0.013}, "spin_in_its_sphere_in_HSE06": {"s": 0.007, "p": 0.004}, "isotropic_a_MHz": {"HSE06": 196, "DD-PBE0": 200, "r²SCAN": 260, "PBEsol": 281, "PBEsol on the mesh": 318}, "axial_b_MHz": {"HSE06": 4.27, "DD-PBE0": 4.34, "r²SCAN": 4.35, "PBEsol": 4.14, "PBEsol on the mesh": 3.62}, "principal_values_in_HSE06_MHz": [204, 191, 191], "axis_of_b_in_HSE06": "-0.06 -0.61 0.79", "quadrupole_coupling_eQVzz/h_MHz": {"HSE06": 104, "DD-PBE0": 104, "r²SCAN": 99.4, "PBEsol": 105, "PBEsol on the mesh": 106}, "η_in_HSE06": 0.87}, {"nucleus": "¹¹⁵In", "count": 1, "place_Å": "0.57 2.84 -1.80", "from_the_nearest_atom_with_the_most_spin_Å": 3.37, "neighbours": "6 O at 2.12 to 2.27 Å", "spin_on_each_atom": {"HSE06": 0.008, "DD-PBE0": 0.009, "r²SCAN": 0.01, "PBEsol": 0.012, "PBEsol on the mesh": 0.012}, "spin_in_its_sphere_in_HSE06": {"s": 0.007, "p": 0.003}, "isotropic_a_MHz": {"HSE06": 183, "DD-PBE0": 187, "r²SCAN": 243, "PBEsol": 312, "PBEsol on the mesh": 296}, "axial_b_MHz": {"HSE06": 4.13, "DD-PBE0": 4.19, "r²SCAN": 4.22, "PBEsol": 3.84, "PBEsol on the mesh": 3.67}, "principal_values_in_HSE06_MHz": [191, 179, 179], "axis_of_b_in_HSE06": "0.00 -0.49 0.87", "quadrupole_coupling_eQVzz/h_MHz": {"HSE06": 110, "DD-PBE0": 110, "r²SCAN": 106, "PBEsol": 112, "PBEsol on the mesh": 112}, "η_in_HSE06": 0.79}, {"nucleus": "¹¹⁵In", "count": 1, "place_Å": "0.59 3.49 3.26", "from_the_nearest_atom_with_the_most_spin_Å": 3.95, "neighbours": "6 O at 2.12 to 2.24 Å", "spin_on_each_atom": {"HSE06": 0.003, "DD-PBE0": 0.003, "r²SCAN": 0.004, "PBEsol": 0.005, "PBEsol on the mesh": 0.006}, "spin_in_its_sphere_in_HSE06": {"s": 0.002, "p": 0.001}, "isotropic_a_MHz": {"HSE06": 52.5, "DD-PBE0": 53.4, "r²SCAN": 75.2, "PBEsol": 126, "PBEsol on the mesh": 143}, "axial_b_MHz": {"HSE06": 1.71, "DD-PBE0": 1.73, "r²SCAN": 1.79, "PBEsol": 1.36, "PBEsol on the mesh": 1.28}, "principal_values_in_HSE06_MHz": [56.0, 50.9, 50.8], "axis_of_b_in_HSE06": "0.41 0.80 0.44", "quadrupole_coupling_eQVzz/h_MHz": {"HSE06": -123, "DD-PBE0": -123, "r²SCAN": -118, "PBEsol": -121, "PBEsol on the mesh": -122}, "η_in_HSE06": 0.39}, {"nucleus": "¹¹⁵In", "count": 1, "place_Å": "-1.96 0.63 3.27", "from_the_nearest_atom_with_the_most_spin_Å": 3.44, "neighbours": "6 O at 2.17 to 2.25 Å", "spin_on_each_atom": {"HSE06": 0.002, "DD-PBE0": 0.002, "r²SCAN": 0.002, "PBEsol": 0.003, "PBEsol on the mesh": 0.003}, "spin_in_its_sphere_in_HSE06": {"s": 0.002, "p": 0.001}, "isotropic_a_MHz": {"HSE06": 47.0, "DD-PBE0": 47.5, "r²SCAN": 56.1, "PBEsol": 77.0, "PBEsol on the mesh": 78.5}, "axial_b_MHz": {"HSE06": 0.99, "DD-PBE0": 1.0, "r²SCAN": 0.97, "PBEsol": 0.74, "PBEsol on the mesh": 0.76}, "principal_values_in_HSE06_MHz": [49.0, 46.1, 46.0], "axis_of_b_in_HSE06": "-0.40 0.42 0.82", "quadrupole_coupling_eQVzz/h_MHz": {"HSE06": 175, "DD-PBE0": 175, "r²SCAN": 164, "PBEsol": 168, "PBEsol on the mesh": 169}, "η_in_HSE06": 0.3}, {"nucleus": "¹¹⁵In", "count": 1, "place_Å": "-1.98 0.66 -1.80", "from_the_nearest_atom_with_the_most_spin_Å": 3.31, "neighbours": "5 O at 2.16 to 2.19 Å and 1 N at 2.40 Å", "spin_on_each_atom": {"HSE06": 0.001, "DD-PBE0": 0.001, "r²SCAN": 0.001, "PBEsol": 0.003, "PBEsol on the mesh": 0.003}, "spin_in_its_sphere_in_HSE06": {"s": 0.002}, "isotropic_a_MHz": {"HSE06": 44.6, "DD-PBE0": 45.1, "r²SCAN": 60.0, "PBEsol": 78.2, "PBEsol on the mesh": 92.6}, "axial_b_MHz": {"HSE06": -0.79, "DD-PBE0": -0.78, "r²SCAN": -0.71, "PBEsol": -0.5, "PBEsol on the mesh": -0.44}, "principal_values_in_HSE06_MHz": [45.9, 44.8, 43.0], "axis_of_b_in_HSE06": "0.76 -0.62 0.18", "quadrupole_coupling_eQVzz/h_MHz": {"HSE06": 181, "DD-PBE0": 180, "r²SCAN": 169, "PBEsol": 173, "PBEsol on the mesh": 174}, "η_in_HSE06": 0.43}, {"nucleus": "¹⁷O", "count": 1, "place_Å": "1.69 1.57 -0.30", "from_the_nearest_atom_with_the_most_spin_Å": 2.0, "neighbours": "1 Mo at 2.00 Å and 3 In at 2.27 Å", "spin_on_each_atom": {"HSE06": 0.047, "DD-PBE0": 0.048, "r²SCAN": 0.05, "PBEsol": 0.038, "PBEsol on the mesh": 0.037}, "spin_in_its_sphere_in_HSE06": {"p": 0.02}, "isotropic_a_MHz": {"HSE06": -2.63, "DD-PBE0": -2.65, "r²SCAN": -7.92, "PBEsol": -6.22, "PBEsol on the mesh": -7.19}, "core's_part_of_a_in_HSE06_MHz": 3.69, "axial_b_MHz": {"HSE06": -6.09, "DD-PBE0": -6.09, "r²SCAN": -5.85, "PBEsol": -4.46, "PBEsol on the mesh": -4.34}, "principal_values_in_HSE06_MHz": [-14.8, 4.02, 2.91], "axis_of_b_in_HSE06": "-0.55 0.80 -0.25", "quadrupole_coupling_eQVzz/h_MHz": {"HSE06": 2.08, "DD-PBE0": 2.06, "r²SCAN": 1.98, "PBEsol": 1.59, "PBEsol on the mesh": 1.58}, "η_in_HSE06": 0.51}], "agreement_between_methods": {"about": "Each is against HSE06. The overlap is 1 − Σ|s − s′|/Σ(|s| + |s′|) over all atoms, and is 1 where their spins are the same. The counts and the mean are over the shells above that have a principal value of 5 MHz or more in HSE06, and the mean is of the changes' sizes, in the principal value whose axis lies nearest to that of HSE06's largest. DD-PBE0 has nearly HSE06's share of exact exchange in this host, so their agreement is little test.", "DD-PBE0": {"overlap_of_the_atoms'_spins": 1.0, "shells_with_the_same_sign_of_a": "8 of 8", "same_strongest_shell": true, "mean_change_in_the_largest_principal_value_percent": 2}, "r²SCAN": {"overlap_of_the_atoms'_spins": 0.98, "shells_with_the_same_sign_of_a": "8 of 8", "same_strongest_shell": true, "mean_change_in_the_largest_principal_value_percent": 26}, "PBEsol": {"overlap_of_the_atoms'_spins": 0.73, "shells_with_the_same_sign_of_a": "8 of 8", "same_strongest_shell": false, "mean_change_in_the_largest_principal_value_percent": 61}}, "host_crystal": {"space_group": "Ia-3", "primitive_cell_Å": ["5.0785 5.0785 5.0785", "5.0785 -5.0785 -5.0785", "-5.0785 5.0785 -5.0785"], "supercell_matrix": [[-1, 1, 0], [-1, -1, -2], [-1, -2, -1]], "nearest_image_Å": 14.4}, "run_times": ["a rough start in PBEsol or PBEsol+U, an HSE06 relaxation, and the couplings in HSE06 and then in the three other methods, and in PBEsol on a mesh, in VASP (160 atoms): 45,254 s on 32 vCPUs (Intel Xeon)."]}